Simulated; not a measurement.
{"formula": "MgCrV(PO4)2(OH)2", "space_group": "P-1", "property": "effective masses", "method": {"name": "r²SCAN+U without spin–orbit coupling or phonons, as the bare bands' conductivity masses, averaged over each edge's carriers at 300 K", "program": "The DFT code and BoltzTraP2 26.3.1"}, "notes": ["A carrier's mass is the harmonic mean over directions.", "The distance to the next band is the least at one k-point, among the states within 0.1 eV of the edge.", "The moments are held in their order, which a real crystal may have lost at 300 K. Another order, even of nearly the same energy, can halve or double a heavy mass.", "Values are capped at 50 mₑ. A heavier mass is only rough, and the interpolation's noise can make it far too light.", "These masses can depend strongly on the U, and with the same U two codes differed by a quarter in one of our tests. Real carriers in such a crystal may hop as small polarons, which are left out.", "The remaining notes are on the crystal's structure and ground state.", "In our tests on oxides, the gap in r²SCAN with a U missed measured ones by 0.5 eV on average, and was about as often too wide as too narrow.", "r²SCAN+U can choose the wrong magnetic order, or give one to a crystal that really has none."], "caution": "Some of these results are doubtful; see the notes after them.", "structure": {"cell": {"a": 5.135, "b": 5.362, "c": 7.251, "alpha": 110.6, "beta": 107.93, "gamma": 92.81}, "sites": [["Mg", "1a", 0, 0, 0], ["Cr", "1c", 0, 0.5, 0], ["V", "1f", 0.5, 0, 0.5], ["H", "2i", 0.0164, 0.1406, 0.6918], ["P", "2i", 0.3864, 0.5989, 0.7469], ["O", "2i", 0.1239, 0.8578, 0.2422], ["O", "2i", 0.1977, 0.6897, 0.8803], ["O", "2i", 0.3067, 0.3194, 0.1022], ["O", "2i", 0.3129, 0.2904, 0.6359], ["O", "2i", 0.3437, 0.7502, 0.6013]], "relaxed_in": "r²SCAN+U (U = 1 eV on Cr and 1 eV on V)", "starting_structure": "a calculated one from the Materials Project"}, "values": {"electron_mass_mₑ": 4.1, "electron_masses_by_direction_mₑ": {"along b": 1.4, "at 21° from c": "over 50", "at 3° from the normal to the bc plane": "over 50"}, "electron_density_of_states_mass_mₑ": 8.7, "effective_density_of_conduction_states_at_300_K_per_cm3": 6.5e+20, "distance_to_the_next_conduction_band_of_its_spin_eV": 1.01, "hole_mass_mₑ": 8.8, "hole_masses_by_direction_mₑ": {"at 13° from [111]": 5.5, "at 7° from b": 6.3, "at 22° from [10−1]": "over 50"}, "hole_density_of_states_mass_mₑ": 7.1, "effective_density_of_valence_states_at_300_K_per_cm3": 4.8e+20, "distance_to_the_next_valence_band_of_its_spin_eV": 0.17}, "ground_state": {"method": "r²SCAN+U", "program": "dft", "energy_above_hull_meV_per_atom": 0, "magnetic_order": "antiferromagnetic"}, "notes_on_the_results": {"notes": ["Electrons: 1.37 mₑ along b, 470 at 21° from c and 900 at 3° from the normal to the bc plane, with a harmonic mean of 4.10. Their density-of-states mass, with all bands and valleys, is 8.74 mₑ. At the edge's own wavevector, the next band of its spin lies 1.12 eV higher. Among the states within 0.1 eV of the edge, that vertical distance falls to about 1.01 eV.", "Holes: 5.55 mₑ at 13° from [111], 6.28 at 7° from b and 600 at 22° from [10−1], with a harmonic mean of 8.79. Their density-of-states mass, with all bands and valleys, is 7.12 mₑ. At the edge's own wavevector, the next band of its spin lies 0.35 eV lower. Among the states within 0.1 eV of the edge, that vertical distance falls to about 0.17 eV.", "The gap of these bands, 1.60 eV, is well under HSE06's, 3.26, but HSE06 can overstate the gaps of such compounds, so either may be the nearer.", "The magnetic cell is twice as large as the crystal's primitive cell. That folds the bands, so the next band can be the same one, brought from another wavevector."], "on_the_method": {"known_error": "We have no test on magnets or on bands as narrow as its electrons' and holes', whose masses depend strongly on the functional and the U, and whose real carriers often hop as small polarons."}}, "run_times": {"this_property": ["r²SCAN+U single point with band energies, 5 runs (34 atoms, 120 k-points, spin-polarised): from 50 s (bands at 20 k-points) to 2.3 min (bands at 291 k-points) on 16 vCPUs (Intel Xeon), summing to 7.4 min.", "BoltzTraP2, band interpolation and Boltzmann transport (34 atoms, 6 bands, 353 irreducible k-points): 7 s on 4 vCPUs (Intel Xeon).", "Together these used 2.0 vCPU-hours."]}}